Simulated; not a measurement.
{"formula": "C17H16AgClN2", "space_group": "P-1", "property": "Bader charges", "method": {"name": "r²SCAN+rVV10, with Bader's analysis of the density", "program": "our DFT code", "known_error": "In our tests on over 100 crystals, our DFT code's and VASP's mean charges of an element differed by 0.01 e in the median, and by about 0.3 e at most, in perchlorates, where our DFT code's match a calculation with all the electrons."}, "notes": ["Sites are numbered by element in the order of the structure's list, and are given only where an element's atoms differ by 0.05 e or more.", "A Bader charge is not an oxidation state: in a salt it's usually smaller, and in an alloy it also counts how the atoms share the space.", "Our own script averages the atoms' charges, and gives any maximum of the density on a bond between two like atoms of a non-metal or metalloid to those atoms.", "The remaining notes are on the crystal's structure and ground state.", "r²SCAN+rVV10 puts Cu's and Ag's filled d levels too high, so such a compound's gap is typically 0.6 to 1.1 eV too narrow, and can close."], "structure": {"cell": {"a": 7.959, "b": 9.833, "c": 10.104, "alpha": 89.79, "beta": 69.09, "gamma": 86.29}, "sites": [["Ag", "2i", 0.0137, 0.1911, 0.4287], ["C", "2i", 0.0866, 0.3171, 0.2553], ["C", "2i", 0.102, 0.4713, 0.6365], ["C", "2i", 0.1224, 0.5015, 0.1162], ["C", "2i", 0.1961, 0.9011, 0.8353], ["C", "2i", 0.1941, 0.8508, 0.9646], ["C", "2i", 0.2356, 0.3986, 0.0383], ["C", "2i", 0.2764, 0.4406, 0.6607], ["C", "2i", 0.3101, 0.1546, 0.0828], ["C", "2i", 0.3482, 0.3064, 0.652], ["C", "2i", 0.359, 0.9282, 0.7304], ["C", "2i", 0.3708, 0.5464, 0.6852], ["C", "2i", 0.3544, 0.8294, 0.9898], ["C", "2i", 0.3915, 0.6158, 0.3098], ["C", "2i", 0.4637, 0.4817, 0.2998], ["C", "2i", 0.4824, 0.1408, 0.1134], ["C", "2i", 0.481, 0.0923, 0.2439], ["C", "2i", 0.4853, 0.7216, 0.3339], ["N", "2i", 0.0337, 0.45, 0.2481], ["N", "2i", 0.2106, 0.2873, 0.1248], ["H", "2i", 0.0464, 0.3762, 0.6215], ["H", "2i", 0.072, 0.9214, 0.8155], ["H", "2i", 0.0969, 0.6049, 0.0895], ["H", "2i", 0.0669, 0.8333, 0.0482], ["H", "2i", 0.1253, 0.5321, 0.5417], ["H", "2i", 0.2206, 0.0777, 0.1403], ["H", "2i", 0.2731, 0.2244, 0.6341], ["H", "2i", 0.2626, 0.6392, 0.298], ["H", "2i", 0.33, 0.3949, 0.9307], ["H", "2i", 0.3156, 0.651, 0.6914], ["H", "2i", 0.3381, 0.1398, 0.9696], ["H", "2i", 0.3593, 0.9675, 0.6298], ["H", "2i", 0.3512, 0.7947, 0.0928], ["H", "2i", 0.3539, 0.0674, 0.3238], ["H", "2i", 0.3906, 0.3986, 0.282], ["H", "2i", 0.428, 0.8256, 0.3408], ["Cl", "2i", 0.0516, 0.8986, 0.3405]], "relaxed_in": "r²SCAN+rVV10", "starting_structure": "a measured one from the Crystallography Open Database"}, "values": {"mean_charges_e": {"Ag": 0.43, "C": 0.1, "N": -1.33, "H": 0.07, "Cl": -0.66}, "charges_of_unlike_sites_e": {"C1": 0.87, "C2": 0.35, "C3": 0.39, "C4": -0.04, "C5": -0.05, "C6": 0.39, "C7": -0.03, "C8": 0.34, "C9": -0.05, "C10": -0.05, "C11": -0.04, "C12": -0.05, "C13": -0.06, "C14": -0.04, "C15": -0.02, "C16": -0.06, "C17": -0.06, "H1": 0.06, "H2": 0.07, "H3": 0.12, "H4": 0.05, "H5": 0.06, "H6": 0.08, "H7": 0.07, "H8": 0.05, "H9": 0.14, "H10": 0.07, "H11": 0.06, "H12": 0.05, "H13": 0.06, "H14": 0.06, "H15": 0.06, "H16": 0.06}, "mean_basin_volumes_Å3": {"Ag": 25.6, "C": 10.9, "N": 11.1, "H": 6.3, "Cl": 30.6}}, "ground_state": {"method": "r²SCAN+rVV10", "program": "our DFT code", "energy_above_hull_meV_per_atom": 200, "magnetic_order": "none"}, "notes_on_the_results": {"notes": ["The remaining notes are on the crystal's structure and ground state.", "Its volume ends 7% smaller than in the measured structure from which it began. The calculation leaves out thermal and zero-point expansion."]}, "run_times": {"this_property": ["Our DFT code, r²SCAN+rVV10 single point with Bader charges (74 atoms, 60 k-points): 79 s on 16 vCPUs (Intel Xeon)."]}}